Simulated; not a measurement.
{"material": "amorphous Hf₀.₇Ti₀.₃O₁.₄₅N₀.₃₆ on monolayer WSe₂", "family": "amorphous insulators on monolayer channels", "design": {"channel": "WSe2", "host": "Hf", "guest": "Ti", "share": 0.3, "nitrogen": 0.2}, "what": "one cell of amorphous Hf₀.₇Ti₀.₃O₁.₄₅N₀.₃₆", "formula": "Hf26Ti11N14O53", "method": "Quenched from the melt with the learned potential PET-MAD, which also gave the vibrations, and relaxed with its cell in r²SCAN (our DFT code). The gap with vibrations is from one snapshot, so its difference from the gap at rest is noisy. A gap is at Γ. It passes over one filled level for every 20 anions, and up to as many empty ones that are spread over fewer than ten atoms. The optical permittivity is from r²SCAN in VASP.", "check_against_measurements": {"summary": "This method failed its check, against 20 barriers for holes by photoemission on MoS₂ and WS₂ of one or more layers. A change of insulator was 1.31 eV off (root mean square), where 0.5 was allowed and predicting no change gives 1.28. The values were 1.0 eV off, and the worst, one each of TiO₂ and ZnO, 2.5 eV. Three changes of channel on silica were 0.95 eV off, against 0.57. Six conduction edges by internal photoemission were from 0.4 eV too low to 1.4 eV too high. These figures are from before hydrogen was tethered to the anions in the melt. The channel's gap, which the barrier for electrons subtracts, is unchecked, as are the density, the permittivity and the bonds.", "properties": {}}, "caveats": ["By our own rule, a cell is partly crystallised if its cations' strongest Bragg peak is over half a perfect crystal's. Glassy ones have 0.15 to 0.4 of it, and some lie between.", "The hybrid's gaps of these glasses can miss those of real films by about 2 eV either way. Silica's is 9.9 eV against a measured 8.9 (Afanas'ev and Stesmans, 2000)."], "quench_ps": 13.8, "partly_crystallised": false, "density_g_cm3": 7.577, "optical_permittivity_zz": 4.955, "gap_ev": {"r2scan": 3.22, "hse06": 4.061, "dielectric_dependent_pbe0": 4.407, "dielectric_dependent_pbe0_with_vibrations": 4.49}, "cations": {"Hf": {"anions_around": 6.308, "median_bond_angstrom": 2.129}, "Ti": {"anions_around": 5.182, "median_bond_angstrom": 1.906}}, "largest_force_left_ev_angstrom": 0.037, "structure_from_learned_potential": {"lattice_angstrom": [[11.092, 0.0, 0.0], [0.0, 11.092, 0.0], [0.0, 0.0, 11.092]], "sites_fractional": [["O", 0.1926, 0.6514, 0.3946], ["Hf", 0.5823, 0.8122, 0.2586], ["Hf", 0.6143, 0.8485, 0.8475], ["O", 0.964, 0.8412, 0.5327], ["Hf", 0.424, 0.2371, 0.1112], ["O", 0.3563, 0.4904, 0.3621], ["O", 0.0726, 0.0887, 0.9219], ["Hf", 0.8346, 0.1864, 0.6401], ["O", 0.1712, 0.037, 0.2821], ["O", 0.4185, 0.7421, 0.3758], ["Hf", 0.5311, 0.5029, 0.127], ["O", 0.5561, 0.8609, 0.0331], ["N", 0.2304, 0.9119, 0.4559], ["O", 0.6732, 0.468, 0.7677], ["Ti", 0.426, 0.3315, 0.3695], ["Hf", 0.3066, 0.6304, 0.2361], ["O", 0.3777, 0.4875, 0.8317], ["O", 0.2458, 0.0241, 0.0585], ["Hf", 0.6958, 0.3778, 0.3427], ["O", 0.1657, 0.6744, 0.8818], ["O", 0.4801, 0.7216, 0.8078], ["Hf", 0.7587, 0.0419, 0.3796], ["O", 0.6593, 0.5442, 0.2733], ["O", 0.4853, 0.5356, 0.6052], ["N", 0.8673, 0.4236, 0.2315], ["O", 0.2277, 0.5202, 0.6551], ["O", 0.3349, 0.491, 0.1143], ["O", 0.7564, 0.2081, 0.2998], ["O", 0.0346, 0.269, 0.0548], ["O", 0.122, 0.5807, 0.1574], ["Hf", 0.2036, 0.4837, 0.4801], ["Ti", 0.3314, 0.3286, 0.8154], ["Ti", 0.9223, 0.9836, 0.898], ["O", 0.2694, 0.3151, 0.4803], ["O", 0.756, 0.398, 0.5246], ["N", 0.5283, 0.3479, 0.2347], ["O", 0.9864, 0.8596, 0.8107], ["Ti", 0.2919, 0.7646, 0.4733], ["O", 0.903, 0.0888, 0.4961], ["Hf", 0.6799, 0.3809, 0.9232], ["O", 0.7731, 0.9054, 0.9628], ["O", 0.0063, 0.1831, 0.2575], ["N", 0.9397, 0.3349, 0.6883], ["N", 0.8729, 0.0696, 0.0817], ["O", 0.9304, 0.6523, 0.294], ["Ti", 0.4016, 0.6047, 0.7208], ["Hf", 0.6639, 0.0495, 0.0345], ["O", 0.6787, 0.9802, 0.2125], ["Ti", 0.9984, 0.5003, 0.3061], ["Hf", 0.5505, 0.0976, 0.6696], ["Hf", 0.0738, 0.0721, 0.1174], ["O", 0.8571, 0.3386, 0.9476], ["Hf", 0.3817, 0.9044, 0.0778], ["Ti", 0.1277, 0.5446, 0.7934], ["N", 0.0167, 0.8908, 0.0774], ["Hf", 0.1716, 0.2261, 0.3268], ["O", 0.9288, 0.6478, 0.0279], ["O", 0.2418, 0.2571, 0.137], ["Hf", 0.8461, 0.7629, 0.4066], ["Ti", 0.3449, 0.0196, 0.3669], ["N", 0.8861, 0.108, 0.792], ["N", 0.6808, 0.5283, 0.0252], ["O", 0.6794, 0.0827, 0.5438], ["N", 0.2739, 0.0057, 0.7038], ["Hf", 0.1666, 0.4113, 0.0814], ["Hf", 0.905, 0.7528, 0.6887], ["O", 0.7451, 0.7901, 0.7456], ["O", 0.3101, 0.7372, 0.6416], ["Hf", 0.8638, 0.2524, 0.1313], ["O", 0.4378, 0.9339, 0.2566], ["O", 0.8333, 0.6453, 0.5467], ["Hf", 0.2757, 0.1629, 0.6041], ["Hf", 0.2465, 0.0696, 0.8775], ["O", 0.5163, 0.9147, 0.6887], ["Hf", 0.9989, 0.2667, 0.8573], ["Hf", 0.589, 0.3885, 0.6362], ["Hf", 0.0468, 0.984, 0.4324], ["O", 0.2579, 0.7736, 0.1258], ["O", 0.4777, 0.6761, 0.1703], ["N", 0.4307, 0.2622, 0.6919], ["O", 0.1941, 0.2282, 0.7585], ["Hf", 0.8041, 0.5903, 0.1424], ["O", 0.6832, 0.8504, 0.4093], ["N", 0.1391, 0.414, 0.8943], ["Ti", 0.3636, 0.8712, 0.7324], ["N", 0.9061, 0.9292, 0.3145], ["N", 0.0157, 0.4707, 0.4735], ["O", 0.5593, 0.318, 0.4642], ["O", 0.3499, 0.9078, 0.8961], ["Hf", 0.0877, 0.724, 0.0379], ["O", 0.4181, 0.0766, 0.5173], ["O", 0.9767, 0.5856, 0.725], ["O", 0.1398, 0.4034, 0.285], ["O", 0.1335, 0.1395, 0.4904], ["Ti", 0.9001, 0.4722, 0.5962], ["O", 0.5055, 0.3632, 0.9948], ["O", 0.7506, 0.7608, 0.1938], ["Ti", 0.8618, 0.9036, 0.1433], ["O", 0.6057, 0.0365, 0.8495], ["O", 0.4852, 0.0767, 0.0765], ["O", 0.3473, 0.2107, 0.9306], ["O", 0.6701, 0.2358, 0.7152], ["O", 0.6902, 0.2279, 0.0511], ["N", 0.3623, 0.1824, 0.3073]]}, "structure_after_r2scan": {"lattice_angstrom": [[11.07, -0.337, 0.097], [-0.337, 11.308, -0.11], [0.097, -0.11, 10.887]], "sites_fractional": [["O", 0.1944, 0.6466, 0.392], ["Hf", 0.5729, 0.8156, 0.251], ["Hf", 0.6158, 0.848, 0.8465], ["O", 0.9533, 0.8365, 0.5285], ["Hf", 0.3994, 0.2177, 0.1225], ["O", 0.3577, 0.494, 0.3604], ["O", 0.0718, 0.0716, 0.922], ["Hf", 0.8286, 0.1816, 0.6403], ["O", 0.1556, 0.0397, 0.287], ["O", 0.4172, 0.7446, 0.3631], ["Hf", 0.5365, 0.4923, 0.1156], ["O", 0.5424, 0.8615, 0.0371], ["N", 0.2235, 0.9071, 0.4536], ["O", 0.7268, 0.466, 0.7446], ["Ti", 0.4214, 0.3413, 0.3639], ["Hf", 0.3147, 0.6236, 0.2307], ["O", 0.3745, 0.5105, 0.8446], ["O", 0.2568, 0.0469, 0.0704], ["Hf", 0.6974, 0.3662, 0.3346], ["O", 0.1613, 0.6787, 0.8844], ["O", 0.4635, 0.7384, 0.8154], ["Hf", 0.755, 0.0376, 0.3787], ["O", 0.6604, 0.5259, 0.2643], ["O", 0.5051, 0.5412, 0.627], ["N", 0.8709, 0.4211, 0.2286], ["O", 0.2306, 0.5364, 0.6573], ["O", 0.3374, 0.4772, 0.1047], ["O", 0.7496, 0.2017, 0.2942], ["O", 0.0398, 0.2548, 0.0445], ["O", 0.1274, 0.5734, 0.1562], ["Hf", 0.1991, 0.4861, 0.4813], ["Ti", 0.3907, 0.3501, 0.8488], ["Ti", 0.9204, 0.9805, 0.8876], ["O", 0.2664, 0.3238, 0.4901], ["O", 0.7611, 0.3803, 0.5154], ["N", 0.5193, 0.3374, 0.2202], ["O", 0.9775, 0.8627, 0.7934], ["Ti", 0.289, 0.7686, 0.4671], ["O", 0.9012, 0.0865, 0.4966], ["Hf", 0.7104, 0.3729, 0.9048], ["O", 0.7673, 0.9037, 0.961], ["O", 0.999, 0.1889, 0.2594], ["N", 0.943, 0.3279, 0.6857], ["N", 0.873, 0.0656, 0.0821], ["O", 0.9307, 0.6527, 0.2925], ["Ti", 0.3978, 0.6111, 0.7204], ["Hf", 0.667, 0.0523, 0.035], ["O", 0.674, 0.976, 0.2096], ["Ti", 0.9982, 0.506, 0.3124], ["Hf", 0.5417, 0.0952, 0.6806], ["Hf", 0.0705, 0.0743, 0.1228], ["O", 0.8772, 0.3434, 0.9476], ["Hf", 0.3738, 0.9136, 0.0774], ["Ti", 0.1199, 0.5476, 0.7967], ["N", 0.0172, 0.8869, 0.0811], ["Hf", 0.1609, 0.2293, 0.3382], ["O", 0.9348, 0.642, 0.0257], ["O", 0.2212, 0.2576, 0.1566], ["Hf", 0.8312, 0.7601, 0.3983], ["Ti", 0.3359, 0.0262, 0.3731], ["N", 0.8846, 0.106, 0.7903], ["N", 0.6901, 0.516, 0.0145], ["O", 0.6734, 0.0875, 0.5461], ["N", 0.3436, 0.0399, 0.721], ["Hf", 0.1635, 0.4074, 0.0815], ["Hf", 0.8933, 0.7396, 0.6813], ["O", 0.7362, 0.7721, 0.7489], ["O", 0.3187, 0.7502, 0.6354], ["Hf", 0.8698, 0.2507, 0.1257], ["O", 0.4287, 0.9417, 0.261], ["O", 0.8158, 0.6443, 0.5363], ["Hf", 0.2849, 0.1813, 0.6133], ["Hf", 0.2474, 0.0758, 0.8813], ["O", 0.529, 0.9099, 0.6849], ["Hf", 0.0157, 0.2579, 0.8494], ["Hf", 0.6017, 0.3937, 0.6327], ["Hf", 0.0399, 0.9792, 0.4371], ["O", 0.2652, 0.7705, 0.1336], ["O", 0.4896, 0.6589, 0.1658], ["N", 0.4425, 0.2822, 0.7006], ["O", 0.1781, 0.2047, 0.7586], ["Hf", 0.807, 0.5843, 0.1416], ["O", 0.6733, 0.8539, 0.4059], ["N", 0.1308, 0.4193, 0.8941], ["Ti", 0.3721, 0.8768, 0.7373], ["N", 0.8997, 0.9294, 0.313], ["N", 0.0107, 0.4801, 0.4821], ["O", 0.5517, 0.3357, 0.4604], ["O", 0.312, 0.902, 0.9], ["Hf", 0.0921, 0.7238, 0.0473], ["O", 0.4187, 0.0846, 0.5099], ["O", 0.9708, 0.5853, 0.7242], ["O", 0.1356, 0.4069, 0.2997], ["O", 0.1453, 0.1287, 0.5011], ["Ti", 0.8923, 0.4606, 0.6108], ["O", 0.5176, 0.3558, 0.9561], ["O", 0.7471, 0.7527, 0.198], ["Ti", 0.8597, 0.8992, 0.138], ["O", 0.6077, 0.0335, 0.8527], ["O", 0.4873, 0.0801, 0.0709], ["O", 0.3197, 0.2315, 0.9472], ["O", 0.6685, 0.2413, 0.7274], ["O", 0.7009, 0.2278, 0.0391], ["N", 0.3505, 0.188, 0.312]]}, "run_times": ["r²SCAN and HSE06 on the channel in our DFT code, 2 runs (3 to 12 atoms): 24 to 45 s each on 16 vCPUs (AMD EPYC, Intel Xeon).", "melt, quench and vibrations of the glass with PET-MAD, 6 runs (104 atoms): 2,166 to 2,610 s each on 4 vCPUs (AMD EPYC).", "r²SCAN relaxation of the glass in our DFT code, 6 runs (104 atoms): 320 to 1,186 s each on 16 vCPUs (AMD EPYC, Intel Xeon).", "levels of the glass in our DFT code, once with HSE06 and twice with dielectric-dependent PBE0, 6 runs (104 atoms): 427 to 773 s each on 16 vCPUs (AMD EPYC, Intel Xeon).", "melt and quench of the film with PET-MAD, 16 runs (133 atoms): 2,144 to 3,457 s each on 4 vCPUs (AMD EPYC).", "relaxation of the sheet on the film with PET-MAD and D3, 16 runs (169 atoms): 366 to 717 s each on 4 vCPUs (AMD EPYC).", "r²SCAN+rVV10 relaxation of the stack in our DFT code, 16 runs (169 atoms): 132 to 255 s each on 16 vCPUs (AMD EPYC, Intel Xeon)."]}